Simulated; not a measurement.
{"material": "amorphous SiO₂/largely crystalline HfO₂ with an oxide layer of 75% Ce and 25% Eu", "family": "dipole layers between amorphous silica and largely crystalline hafnia", "design": {"dopant": "Eu", "codopant": "Ce", "share": 75}, "added_cations_1e14_per_cm2": {"Ce": 5.44, "Eu": 1.81}, "method": "Learned potentials made this structure. NEP89 quenched the two films, and PET-MAD relaxed them, and then, with every mass set to 25 u, melted the middle of the stack at 5000 K, held it at 3200 K for 4.5 ps, cooled it to 1400 K in 9 ps and then to 100 K, and relaxed it. r²SCAN in VASP at 420 eV (PAW, Γ point, dipole correction) then relaxed it for up to 12 steps, towards 0.12 eV/Å. Atoms tagged 0 stayed where the potentials put them, and those tagged 2 moved as one body. A threshold shift is the vacuum step of a blank, which is the same stack with a layer of HfO₂, less this stack's. The learned potential is poor for open 4f shells, so it melted Y in place of Eu, and only the DFT relaxation tells the two apart. There Eu is trivalent, with its 4f electrons held in the core, so their levels are left out of the gap. Our DFT code has no PAW file of Eu, Gd or Yb with 4f in the core, so VASP calculated these cells. The undoped ones are our DFT code's.", "check_against_measurements": "This method missed its check: for six elements, differences between mean shifts were 0.32 V off, where 0.25 was allowed and predicting no change gives 0.44. That supports a large change's direction, and not its size. The other quantities are unchecked. No measured shift was compared for Ce. No measured shift was compared for Eu.", "limits": "There is no silicon channel, gate metal or fixed charge, and the layer was put at the interface by hand. The potentials have no explicit long-range electrostatics. PET-MAD's energies favour large dipoles more than r²SCAN's do, so it probably exaggerates differences between layers. The slab's free faces can set its gap. The melt's height is fixed by an assumed volume for each oxide, which the added thickness mostly repeats.", "note": "This is one small glass. Its step scatters from glass to glass by 0.6 to 1.2 V, depending on the layer, so only the mean of many is a prediction. A state's shares are of its weight inside VASP's PAW spheres, and another division would give other shares.", "zero_of_the_shifts": "The blank only adds HfO₂ to HfO₂, which should shift nothing, yet its vacuum step lies 0.26 ± 0.05 V from that of the stack with no layer, for an unknown cause. So the zero of these shifts is unsure by about that much, and those from the blank were mostly more negative than the measured ones.", "threshold_shift_of_all_cells_V": {"mean": -0.483, "standard_error": 0.062, "cells": 123, "mean_from_the_stack_with_no_layer": -0.203}, "r2SCAN": {"vacuum_step_hafnia_less_silica_eV": -0.704, "slab_gap_eV": 0.478, "highest_filled_state_shares": {"O": 0.89, "Si": 0.0, "Hf": 0.05, "Ce": 0.06, "Eu": 0.01}, "lowest_empty_state_shares": {"O": 0.02, "Si": 0.0, "Hf": 0.0, "Ce": 0.98, "Eu": 0.0}, "threshold_shift_V": -1.121, "largest_force_left_eV_per_angstrom": 0.414, "dopants": {"Ce": {"effective_coordination_number": 4.49, "oxygen_bond_angstrom": 2.188, "share_of_its_oxygens_on_Si": 0.39, "share_of_its_oxygens_on_Hf": 0.64}, "Eu": {"effective_coordination_number": 6.22, "oxygen_bond_angstrom": 2.38, "share_of_its_oxygens_on_Si": 0.25, "share_of_its_oxygens_on_Hf": 0.83}}, "Si_O_Si_bridges": 40, "oxygens_on_one_Si": 16, "O_O_bonds": 0}, "structure_from_the_learned_potentials": {"cell_angstrom": [10.5, 10.5, 29.0], "elements": "O Si O O O O O O Si Si O O O Si O O O Si O O Si O O O Si Si O Si Si Si Si O O O O O O Si Si O Si O Si O O O O O Si Si O O O Si O O O Si O O Si O Si O O Si Si O O O O O Hf O O O Hf O O O O O O O O O Hf O Hf O O O O O O O Hf O O O O O Hf O Hf O O O Hf O Hf Hf Hf O O O Hf O Hf Hf O O O Hf Hf O Hf O Hf O O Hf O O O Hf O Hf Hf Hf O Hf O O Ce O O Ce O O O Ce Ce O O O Eu O O O Ce O O Ce O Eu O", "tags": "11000011000111110101000110110001100010001001010111000100100101010110100021211122221122221212212211122111121222221212111121122122212211111212211111111111111111111111111", "positions_angstrom": [[5.062, 3.252, 9.801], [10.04, 0.679, 10.236], [7.84, 9.416, 5.515], [8.157, 5.403, 7.304], [1.144, 0.239, 5.762], [3.814, 4.537, 5.502], [6.761, 9.336, 10.418], [6.47, 1.055, 9.575], [5.002, 1.686, 6.038], [2.759, 5.348, 6.465], [5.724, 2.92, 5.292], [0.858, 0.003, 10.933], [4.298, 9.945, 9.659], [1.39, 8.627, 13.828], [1.405, 2.747, 19.502], [7.623, 9.256, 12.794], [7.448, 3.324, 8.813], [10.444, 4.614, 16.889], [1.737, 1.59, 7.884], [0.743, 8.205, 12.352], [8.158, 5.497, 5.677], [0.932, 2.723, 5.564], [3.029, 6.828, 5.884], [9.37, 4.815, 9.708], [7.626, 7.617, 12.858], [9.995, 9.21, 8.568], [9.888, 8.536, 10.028], [0.363, 4.737, 10.415], [6.322, 9.556, 6.081], [4.019, 7.942, 6.499], [8.679, 4.283, 8.355], [5.341, 5.922, 9.849], [7.945, 7.267, 14.416], [1.177, 5.092, 6.364], [6.14, 9.698, 7.699], [0.122, 8.522, 5.519], [3.413, 1.877, 13.208], [4.744, 5.787, 8.361], [5.435, 4.437, 5.746], [9.903, 0.354, 8.617], [5.01, 6.271, 11.441], [5.652, 0.36, 5.421], [0.051, 3.935, 6.142], [4.65, 4.838, 12.122], [9.838, 3.474, 7.536], [2.658, 2.042, 10.518], [8.956, 8.503, 7.555], [8.716, 0.55, 11.133], [10.248, 7.505, 11.258], [6.112, 2.469, 8.894], [4.578, 7.365, 7.936], [5.369, 8.294, 5.667], [9.338, 4.465, 5.188], [7.292, 10.365, 11.63], [8.583, 6.984, 5.277], [2.973, 9.179, 6.409], [0.109, 2.183, 10.083], [1.333, 9.26, 6.366], [5.412, 1.902, 7.583], [1.414, 4.073, 9.331], [9.041, 8.372, 5.933], [8.141, 9.376, 16.344], [1.845, 1.586, 6.264], [6.277, 6.908, 12.294], [5.596, 4.886, 7.308], [1.605, 2.447, 9.338], [5.869, 10.063, 9.26], [3.397, 1.702, 5.855], [2.272, 9.961, 13.4], [3.217, 5.222, 8.048], [0.969, 8.95, 7.922], [6.674, 5.241, 5.047], [6.46, 7.787, 23.526], [6.555, 9.577, 19.997], [10.416, 6.048, 23.9], [1.342, 5.974, 19.932], [6.55, 0.313, 15.857], [6.806, 7.701, 18.256], [2.358, 9.545, 23.947], [5.163, 9.536, 23.896], [2.676, 4.289, 22.123], [10.457, 4.3, 21.936], [10.17, 3.093, 16.457], [2.419, 7.524, 14.33], [2.358, 6.039, 23.941], [7.932, 0.79, 22.135], [6.458, 0.788, 23.523], [7.604, 9.541, 23.953], [0.224, 4.284, 19.887], [10.463, 0.791, 21.939], [6.514, 0.404, 17.854], [10.408, 2.552, 23.89], [2.682, 0.79, 22.132], [2.055, 1.697, 15.648], [5.213, 7.781, 21.938], [7.935, 7.794, 22.142], [2.736, 9.52, 18.394], [5.216, 9.536, 14.887], [4.132, 7.887, 18.18], [5.206, 4.286, 21.93], [2.352, 2.544, 23.942], [4.181, 2.519, 20.375], [5.276, 0.788, 19.761], [3.86, 0.776, 18.355], [3.5, 0.562, 14.909], [10.465, 7.806, 21.947], [9.34, 2.676, 20.226], [7.929, 4.296, 22.13], [3.796, 6.038, 22.413], [7.599, 2.541, 23.941], [9.047, 6.044, 22.426], [1.208, 4.293, 23.52], [2.867, 6.081, 18.411], [5.212, 0.783, 21.935], [9.278, 9.379, 20.163], [5.161, 6.032, 23.892], [5.392, 7.822, 19.827], [3.536, 6.053, 16.431], [0.239, 7.754, 19.719], [9.268, 7.769, 15.81], [5.157, 2.539, 23.889], [7.983, 1.686, 15.884], [1.382, 9.451, 19.988], [1.214, 7.794, 23.53], [1.209, 0.793, 23.524], [4.024, 6.128, 20.187], [3.798, 9.54, 22.418], [7.604, 6.037, 23.951], [9.042, 2.545, 22.416], [6.542, 2.441, 19.59], [10.414, 9.552, 23.91], [3.793, 2.54, 22.412], [0.162, 8.898, 14.905], [6.812, 4.515, 18.113], [6.523, 6.014, 20.189], [7.91, 6.085, 18.792], [9.289, 6.129, 20.308], [6.454, 4.288, 23.518], [7.975, 9.452, 18.524], [9.051, 9.544, 22.43], [2.683, 7.792, 22.135], [5.348, 4.195, 19.768], [1.41, 4.682, 17.585], [9.322, 7.704, 18.061], [1.176, 2.031, 12.553], [8.879, 7.063, 11.957], [9.147, 0.7, 18.14], [4.126, 7.743, 15.664], [9.961, 5.872, 16.024], [0.659, 6.341, 10.612], [9.444, 4.641, 18.252], [0.236, 0.828, 19.714], [2.8, 9.251, 10.996], [2.988, 9.552, 16.285], [3.861, 7.464, 11.412], [6.255, 0.967, 12.216], [2.69, 2.537, 17.678], [0.531, 4.027, 11.857], [1.27, 0.504, 17.844], [1.572, 7.743, 18.136], [4.755, 2.662, 11.794], [4.993, 1.56, 15.718], [4.026, 9.487, 20.236], [7.947, 2.59, 17.924], [3.947, 4.259, 18.365], [10.362, 0.992, 15.941], [10.343, 1.334, 13.771]]}, "structure_after_r2SCAN": {"cell_angstrom": [10.5, 10.5, 29.0], "elements": "O Si O O O O O O Si Si O O O Si O O O Si O O Si O O O Si Si O Si Si Si Si O O O O O O Si Si O Si O Si O O O O O Si Si O O O Si O O O Si O O Si O Si O O Si Si O O O O O Hf O O O Hf O O O O O O O O O Hf O Hf O O O O O O O Hf O O O O O Hf O Hf O O O Hf O Hf Hf Hf O O O Hf O Hf Hf O O O Hf Hf O Hf O Hf O O Hf O O O Hf O Hf Hf Hf O Hf O O Ce O O Ce O O O Ce Ce O O O Eu O O O Ce O O Ce O Eu O", "tags": "11000011000111110101000110110001100010001001010111000100100101010110100021211122221122221212212211122111121222221212111121122122212211111212211111111111111111111111111", "positions_angstrom": [[5.043, 3.367, 9.737], [10.1, 0.659, 10.237], [7.84, 9.416, 5.515], [8.157, 5.403, 7.304], [1.144, 0.239, 5.762], [3.814, 4.537, 5.502], [6.76, 9.353, 10.37], [6.301, 1.119, 9.659], [5.002, 1.686, 6.038], [2.759, 5.348, 6.465], [5.724, 2.92, 5.292], [0.95, -0.098, 10.803], [4.265, 9.904, 9.615], [1.415, 8.352, 13.709], [1.422, 2.596, 19.151], [7.719, 9.132, 12.71], [7.448, 3.324, 8.813], [10.481, 4.442, 16.565], [1.737, 1.59, 7.884], [0.706, 8.094, 12.233], [8.158, 5.497, 5.677], [0.932, 2.723, 5.564], [3.029, 6.828, 5.884], [9.36, 4.76, 9.73], [7.638, 7.496, 12.776], [9.995, 9.21, 8.568], [9.814, 8.52, 10.007], [0.388, 4.734, 10.355], [6.322, 9.556, 6.081], [4.019, 7.942, 6.499], [8.679, 4.283, 8.355], [5.35, 5.931, 9.841], [7.934, 7.096, 14.313], [1.177, 5.092, 6.364], [6.14, 9.698, 7.699], [0.122, 8.522, 5.519], [3.548, 1.452, 12.883], [4.744, 5.787, 8.361], [5.435, 4.437, 5.746], [9.903, 0.354, 8.617], [4.978, 6.203, 11.42], [5.652, 0.36, 5.421], [0.051, 3.935, 6.142], [4.658, 4.77, 12.121], [9.838, 3.474, 7.536], [2.735, 2.073, 10.472], [8.956, 8.503, 7.555], [8.753, 0.488, 11.077], [10.199, 7.421, 11.147], [6.08, 2.524, 8.873], [4.578, 7.365, 7.936], [5.369, 8.294, 5.667], [9.338, 4.465, 5.188], [7.364, 10.294, 11.613], [8.583, 6.984, 5.277], [2.973, 9.179, 6.409], [0.185, 2.155, 10.155], [1.333, 9.26, 6.366], [5.412, 1.902, 7.583], [1.401, 4.049, 9.267], [9.041, 8.372, 5.933], [8.22, 9.265, 16.072], [1.845, 1.586, 6.264], [6.237, 6.881, 12.239], [5.596, 4.886, 7.308], [1.642, 2.438, 9.333], [5.84, 10.084, 9.25], [3.397, 1.702, 5.855], [2.394, 9.608, 13.227], [3.217, 5.222, 8.048], [0.969, 8.95, 7.922], [6.674, 5.241, 5.047], [6.554, 7.614, 23.21], [6.603, 9.402, 19.698], [10.51, 5.875, 23.584], [1.398, 5.796, 19.637], [6.587, 0.154, 15.589], [6.858, 7.53, 17.969], [2.452, 9.371, 23.631], [5.256, 9.363, 23.58], [2.77, 4.116, 21.807], [10.551, 4.127, 21.621], [10.261, 2.915, 16.112], [2.356, 7.174, 14.177], [2.452, 5.866, 23.625], [8.026, 0.617, 21.82], [6.552, 0.614, 23.207], [7.698, 9.368, 23.637], [0.262, 4.128, 19.578], [10.557, 0.618, 21.624], [6.528, 0.214, 17.566], [10.502, 2.378, 23.575], [2.776, 0.616, 21.816], [2.035, 1.499, 15.115], [5.307, 7.608, 21.622], [8.029, 7.621, 21.826], [2.778, 9.32, 18.09], [5.266, 9.383, 14.602], [4.164, 7.695, 17.877], [5.3, 4.113, 21.614], [2.446, 2.37, 23.626], [4.245, 2.34, 20.065], [5.305, 0.604, 19.454], [3.866, 0.577, 18.072], [3.583, 0.287, 14.652], [10.559, 7.632, 21.631], [9.39, 2.532, 19.897], [8.023, 4.122, 21.814], [3.89, 5.865, 22.097], [7.693, 2.368, 23.626], [9.141, 5.871, 22.11], [1.302, 4.12, 23.204], [2.919, 5.898, 18.133], [5.305, 0.61, 21.619], [9.337, 9.188, 19.852], [5.255, 5.859, 23.576], [5.437, 7.649, 19.525], [3.647, 5.793, 16.178], [0.304, 7.577, 19.429], [9.317, 7.599, 15.646], [5.251, 2.366, 23.573], [7.976, 1.543, 15.603], [1.435, 9.271, 19.656], [1.308, 7.621, 23.214], [1.303, 0.62, 23.209], [4.088, 5.958, 19.887], [3.892, 9.367, 22.103], [7.698, 5.864, 23.635], [9.136, 2.371, 22.101], [6.571, 2.253, 19.269], [10.508, 9.379, 23.595], [3.887, 2.367, 22.096], [0.213, 8.747, 14.756], [6.846, 4.352, 17.852], [6.579, 5.856, 19.905], [7.94, 5.913, 18.516], [9.353, 5.949, 19.991], [6.548, 4.115, 23.202], [8.009, 9.293, 18.256], [9.145, 9.371, 22.115], [2.777, 7.619, 21.819], [5.395, 4.018, 19.473], [1.442, 4.552, 17.267], [9.358, 7.53, 17.767], [1.289, 2.176, 12.633], [8.855, 6.906, 11.845], [9.165, 0.536, 17.883], [4.188, 7.484, 15.385], [9.997, 5.701, 15.692], [0.668, 6.347, 10.428], [9.474, 4.465, 17.922], [0.299, 0.665, 19.4], [2.785, 9.213, 10.972], [3.028, 9.324, 15.978], [3.798, 7.374, 11.398], [6.367, 0.891, 12.255], [2.724, 2.37, 17.281], [0.619, 4.106, 11.831], [1.314, 0.311, 17.478], [1.608, 7.548, 17.83], [4.852, 2.571, 11.681], [4.976, 1.367, 15.508], [4.087, 9.297, 19.925], [8.006, 2.441, 17.669], [3.976, 4.088, 18.106], [10.306, 0.704, 15.649], [10.36, 1.202, 13.418]]}, "run_times": ["melt and quench of 2 cells with the learned potential PET-MAD, 64 runs (167 atoms): 2,068 to 5,262 s each on 4 vCPUs (AMD EPYC, Intel Xeon).", "r²SCAN relaxation in VASP, 128 runs (167 atoms): 1,281 to 13,931 s each on 16 vCPUs (AMD EPYC, Intel Xeon).", "HSE06 single point in VASP, 4 runs (167 atoms): 1,666 to 3,541 s each on 16 vCPUs (AMD EPYC, Intel Xeon)."]}